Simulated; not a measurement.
{"formula": "LaTiTaIr2", "space_group": "I-4m2", "property": "relaxed structure and formation energy", "method": {"name": "r²SCAN", "program": "dft", "known_error": "On alloys and other crystals with few anions or none in our tests, it missed measured formation enthalpies by 0.05 eV per atom and volumes by 1.5% on average. Its competing phases and elements may have used one too. Put on one zero, their energies agreed within 0.13 meV per atom in nine of ten, but about one magnetic run in fifty ended in another state."}, "notes": ["The values with spin–orbit coupling rest on a further run, with no atom moved. All the others leave it out.", "The hull is built from a list of measured and predicted phases of these elements, in the same method. Most of those were relaxed by a learned potential and then loosely by DFT, which in a few left the potential's cell as it was.", "In our tests the cohesive energies of 22 transition metals missed by 0.4 eV per atom on average, and a compound carries its elements' errors in proportion.", "The states at the Fermi level are averaged over about 0.1 eV.", "Our list of phases has no other structure of this formula, so none was compared."], "structure": {"cell": {"a": 4.399, "c": 10.656}, "sites": [["La", "2a", 0, 0, 0], ["Ti", "2c", 0, 0.5, 0.25], ["Ta", "2d", 0, 0.5, 0.75], ["Ir", "4e", 0, 0, 0.3742]], "relaxed_in": "r²SCAN", "before_relaxation": {"source": "a calculated one from the Alexandria database", "space_group": "I-4m2", "cell": {"a": 4.411, "c": 10.71}, "sites": [["La", "2a", 0, 0, 0], ["Ti", "2c", 0, 0.5, 0.25], ["Ta", "2d", 0, 0.5, 0.75], ["Ir", "4e", 0, 0, 0.3744]]}}, "values": {"formation_energy_eV_per_atom": -0.8, "energy_above_hull_meV_per_atom": 0, "cohesive_energy_eV_per_atom": 6.96, "band_gap_eV": 0.0, "states_at_fermi_level_per_eV_per_atom": 0.58, "unenhanced_sommerfeld_coefficient_mJ_per_K2_per_mol_of_atoms": 1.38, "density_g_per_cm3": 12.11, "volume_Å3_per_atom": 20.62, "magnetic_order": "none", "formation_energy_with_spin_orbit_eV_per_atom": -0.806, "band_gap_with_spin_orbit_eV": 0.0, "states_at_fermi_level_with_spin_orbit_per_eV_per_atom": 0.59, "dimensions_of_bonding": 3, "is_polar": false, "nearest_neighbours_Å": {"Ta–Ir": 2.57, "Ti–Ir": 2.57, "La–Ir": 3.39}, "neighbours": {"La": "8 Ir at 3.39 Å, 4 Ti at 3.45 Å and 4 Ta at 3.45 Å", "Ti": "4 Ir at 2.57 Å, 4 Ta at 3.11 Å and 4 La at 3.45 Å [distorted cuboctahedron]", "Ta": "4 Ir at 2.57 Å, 4 Ti at 3.11 Å and 4 La at 3.45 Å [distorted cuboctahedron]", "Ir": "2 Ti at 2.57 Å, 2 Ta at 2.57 Å, 1 Ir at 2.68 Å and 4 La at 3.39 Å"}, "lowest_mixture_of_other_formulas": [{"formula": "LaTi2Ir2", "space_group": "I4/mmm", "share_of_atoms": 0.368, "formation_energy_eV_per_atom": -0.876, "structure_is_from": "OQMD"}, {"formula": "LaIr", "space_group": "P6_3/mmc", "share_of_atoms": 0.253, "formation_energy_eV_per_atom": -0.8, "structure_is_from": "Alexandria"}, {"formula": "Ta3Ir", "space_group": "Pm-3n", "share_of_atoms": 0.253, "formation_energy_eV_per_atom": -0.542, "structure_is_by_analogy": true}, {"formula": "Ti5TaIr6", "space_group": "Immm", "share_of_atoms": 0.126, "formation_energy_eV_per_atom": -0.923, "structure_is_from": "Alexandria"}], "energy_above_that_mixture_meV_per_atom": -22}, "notes_on_the_results": {"notes": ["DFT reaches this structure both by itself and after a learned potential has taken the relaxation's first steps. No distortion of lower symmetry was looked for, except any that an order of spins or orbitals brings, so the crystal may be unstable against one.", "The formation energy is relative to double hcp La, ω-Ti (lower in r²SCAN than its usual form), bcc Ta and fcc Ir.", "No lower state came from starting with parallel or opposed spins."]}, "run_times": {"relaxation_and_ground_state": ["The learned potential PET-MAD, first guess at the structure, which DFT may not use (5 atoms): 17 s on 4 vCPUs (AMD EPYC).", "r²SCAN single point, 12 runs: from 10 s (5 atoms, 75 k-points, spin-polarised) to 49 s (10 atoms, 216 k-points, spin-polarised, light settings) on 4 vCPUs (AMD EPYC), summing to 3.6 min.", "r²SCAN single point (10 atoms, 256 k-points, spin-polarised, light settings): 27 s on 16 vCPUs (AMD EPYC).", "r²SCAN relaxation, 4 runs (5 atoms): from 11 s (147 k-points, 3 steps) to 29 s (864 k-points, 5 steps) on 4 vCPUs (AMD EPYC), summing to 69 s.", "r²SCAN single point with band energies (5 atoms, 512 k-points, bands at 199 k-points): 27 s on 4 vCPUs (AMD EPYC).", "r²SCAN single point with density of states (5 atoms, 243 k-points, 1,944-point k-mesh for the density of states): 17 s on 4 vCPUs (AMD EPYC).", "r²SCAN+SOC single point with density of states (5 atoms, 243 k-points, 1,944-point k-mesh for the density of states): 19 s on 16 vCPUs (AMD EPYC).", "Together these used 35 vCPU-minutes."]}}